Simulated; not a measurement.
{"formula": "Ba3Ag2Au4", "space_group": "C2/m", "property": "optical response and colour of a metal", "method": {"name": "r²SCAN", "program": "dft", "known_error": "In our tests on 21 metals, its reflectance near 633 nm missed the measured one by 4 percentage points in the median, but by 19 to 28 in copper, TiN and AuAl₂, and in an earlier test by 38 in VN."}, "notes": ["The spectrum is that of independent particles, without local fields or spin–orbit coupling. The free electrons' damping isn't calculated, but taken as 0.1 eV. The transitions between bands are smeared by 0.1 eV, and their lifetimes, which would smooth peaks and dips, are left out.", "A reflectance is a flat surface's at normal incidence, and the colour is that of its mirror reflection in daylight. They and ε are means over polarisations. The film is free-standing and has that mean ε, and the sunlight is AM1.5G. The sphere is far smaller than the wavelength, and a value for a range is a mean over photon energy.", "r²SCAN puts the filled d bands of Ag and Au too high, so any transitions from them begin too low, in a true metal by some tenths of an eV.", "The lowest plasmon is taken as the first energy at which ε₁ rises through zero with an ε₂ under 2, or under 5 if that zero is sharp. The strongest peak of energy loss can lie far higher."], "structure": {"cell": {"a": 11.95, "b": 4.828, "c": 9.405, "beta": 107.67}, "sites": [["Ba", "2a", 0, 0, 0], ["Ba", "4i", 0.3362, 0, 0.3293], ["Ag", "4i", 0.3853, 0, 0.7185], ["Au", "4i", 0.0599, 0, 0.3912], ["Au", "4i", 0.2801, 0, 0.9438]], "relaxed_in": "r²SCAN", "starting_structure": "a calculated one from the Alexandria database"}, "values": {"unscreened_plasma_energy_of_free_electrons_eV": 3.73, "least_unscreened_plasma_energy_over_polarisations_eV": 2.91, "polarisation_of_plasmon_and_onset": "in the direction in which the crystal conducts best", "lowest_plasmon_eV": 7.27, "interband_onset_eV": null, "reflectance_percent": {"450 nm": 40, "550 nm": 50, "633 nm": 51, "650 nm": 51}, "permittivity_at_633_nm": {"ε1": -3.5, "ε2": 13}, "interband_ε2": {"0.5 eV": 31, "0.75 eV": 20, "1 eV": 10, "1.25 eV": 11, "1.5 eV": 15, "2 eV": 12, "3 eV": 5.1, "5 eV": 4.8}, "plasmonic_quality_−ε1/ε2_at_633_nm": 0.27, "colour_CIELAB": {"L*": 76, "a*": -2, "b*": 10, "C*": 10}, "sunlight_absorbed_by_an_opaque_piece_percent": 50, "daylight_through_a_10_nm_film_percent": 40, "width_of_hyperbolic_range_eV": 0.0, "absorption_of_a_small_sphere_in_water_um2_per_um3": {"400 to 700 nm": 28, "700 to 1350 nm": 9.4}, "mean_interband_ε2_from_800_to_2500_nm": 16}, "ground_state": {"method": "r²SCAN", "program": "dft", "energy_above_hull_meV_per_atom": 1, "magnetic_order": "none"}, "notes_on_the_results": {"notes": ["The free electrons' plasma energy is 3.73 eV (4.1 along b, 4.0 at 32° from c and 2.9 at 49° from a). The plasmon is given for light polarised in the direction in which the crystal conducts best. That polarisation's ε₁ first rises through zero at 1.22 eV, but with an ε₂ of 15 that is too damped to count as a plasmon. The lowest zero that is sharp, or has little loss, is the plasmon at 7.27 eV.", "Up to 8 eV, the mean ε₂ of the transitions between bands has a local peak of 18 at 1.6 eV. For light polarised in the direction in which the crystal conducts best, the ε₂ of the transitions between bands is already over 1 at 0.3 eV, the lowest energy that is looked at, so no onset is given. A clear window, in which it stays under 1 just above the plasmon, is looked for only where the plasmon lies under 5 eV.", "At 633 nm, by axis, ε is −9.2 + 16i at 26° from c, −4.0 + 15i along b and 2.7 + 8.4i at 44° from a. Depending on the polarisation, the reflectance runs from 34 to 64%, a contrast of 30 points.", "Between 0.5 and 5 eV, a small sphere of it in water absorbs with its most prominent peak at 3.12 eV, where its cross-section for each volume is 44 μm² per μm³ and ε is −1.9 + 5.0i for the polarisation that absorbs most. By 5 eV that cross-section has risen further, to 69. The sphere's plasmon needs ε₁ near −3.5 and a small ε₂.", "From 1.57 eV to 3.45 eV, ε₁ is negative for one polarisation and positive for another, and that is the widest of several such stretches. But to count as hyperbolic it has to be larger in size than ε₂ in both, and no such range is 0.05 eV wide. Within that stretch it comes nearest at 2.74 eV, where ε is −3.9 + 7.1i along b and 2.5 + 4.6i at 48° from a."]}, "run_times": {"this_property": ["r²SCAN single point with independent-particle optics (9 atoms, 240 k-points, 160 bands, k·p interpolation between the k-points): 2.8 min on 4 vCPUs (AMD EPYC)."]}}